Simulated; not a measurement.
{"formula": "RhGe", "space_group": "Pnma", "property": "relaxed structure and ground state", "method": {"name": "vdW-DF2", "program": "VASP 6.6.1", "in_general": "The crystal is relaxed with density functional theory in VASP, a plane-wave PAW code, using vdW-DF2, a nonlocal van der Waals functional, with spin. DFT starts from a learned potential's guess (PET-MAD or PET-OMat) where that lies near the starting structure, and from the starting structure too where the guess goes far. A few collinear magnetic orders are tried wherever a moment survives, and the relaxation keeps the starting symmetry unless such an order lowers it. All this is at 0 K, for perfectly ordered crystals, without zero-point energy, spin–orbit coupling or a Hubbard U. VASP gives the energies, forces and stresses, and our own optimiser moves the atoms and the cell, with the stress corrected for the finite cutoff."}, "values": {"volume_Å3_per_atom": 17.52, "density_g_per_cm3": 8.32, "formation_energy_eV_per_atom": -0.371, "band_gap_eV": 0.0, "magnetic_order": "none"}, "structure": {"cell": {"a": 5.775, "b": 3.719, "c": 6.527}, "sites": [["Rh", "4c", -0.0008, 0.25, 0.2187], ["Ge", "4c", 0.2121, 0.25, 0.5814]], "relaxed_in": "vdW-DF2", "starting_structure": "a measured one from the Crystallography Open Database", "before_relaxation": {"space_group": "Pnma", "cell": {"a": 5.7, "b": 3.25, "c": 6.48}, "sites": [["Rh", "4c", 0.007, 0.25, 0.202], ["Ge", "4c", 0.191, 0.25, 0.564]]}}, "measured": ["Measured at an unlisted temperature: a = 5.700 Å, b = 3.250 Å and c = 6.480 Å (Wyckoff, Crystal Structures, volume 1, 1963; COD 9008941). The relaxed volume is 16.8% larger. In the measured cell, the relaxed fractional coordinates put every atom within 0.17 Å of its measured place. One Ge atom's 2 nearest Ge in the measured crystal lie at a mean of 2.84 Å, and in the relaxed one the same atoms lie at a mean of 3.25 Å. Either the calculation or the measurement may be at fault, since published coordinates are often much less sure than the cell."], "notes_on_the_results": {"notes": ["Relaxed RhGe: space group Pnma, 8 atoms in the primitive cell, 17.52 Å³ per atom, 8.32 g/cm³", "Neighbours: Rh has 6 Ge at 2.57 to 2.67 Å and 2 Rh at 2.92 Å. Ge has 6 Rh at 2.57 to 2.67 Å [distorted trigonal prism]. The shortest Ge–Ge distance is 3.25 Å.", "Formation energy: −0.371 eV per atom, from fcc Rh (space group Fm-3m) and Ge (space group Fd-3m).", "Magnetism: no moments. No lower state came from starting with parallel spins.", "Band gap (vdW-DF2): none, so it is a metal. The density of states at the Fermi level, averaged over about 0.1 eV, is 0.44 per eV per atom."]}, "run_times": {"this_calculation": ["VASP, vdW-DF2 single point, 4 runs (8 atoms): from 52 s (168 k-points, light settings) to 1.9 min (168 k-points, spin-polarised, light settings) on 16 vCPUs, summing to 5.7 min.", "The learned potential PET-OMat, finite-difference Hessian to precondition DFT's relaxation, 2 runs (8 atoms): 8 to 14 s each on 4 vCPUs (AMD EPYC).", "VASP, vdW-DF2 relaxation, 2 runs (8 atoms): 6.0 min (320 k-points, 4 steps) and 6.9 min (144 k-points, 6 steps) on 16 vCPUs (AMD EPYC).", "VASP, vdW-DF2 single point with band energies (8 atoms, 320 k-points, bands at 170 k-points): 2.9 min on 16 vCPUs (AMD EPYC).", "Together these used 5.7 vCPU-hours."]}}